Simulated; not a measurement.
{"formula": "LaTaNbIr2", "space_group": "I-4m2", "property": "optical response and colour of a metal", "method": {"name": "r²SCAN", "program": "dft", "known_error": "In our tests on 21 metals, its reflectance near 633 nm missed the measured one by 4 percentage points in the median, but by 19 to 28 in copper, TiN and AuAl₂, and in an earlier test by 38 in VN."}, "notes": ["The spectrum is that of independent particles, without local fields or spin–orbit coupling. The free electrons' damping isn't calculated, but taken as 0.1 eV. The transitions between bands are smeared by 0.1 eV, and their lifetimes, which would smooth peaks and dips, are left out.", "A reflectance is a flat surface's at normal incidence, and the colour is that of its mirror reflection in daylight. They and ε are means over polarisations. The film is free-standing and has that mean ε, and the sunlight is AM1.5G. The sphere is far smaller than the wavelength, and a value for a range is a mean over photon energy.", "r²SCAN misplaces the f levels of La, so the transitions from or to them are unreliable.", "The lowest plasmon is taken as the first energy at which ε₁ rises through zero with an ε₂ under 2, or under 5 if that zero is sharp. The strongest peak of energy loss can lie far higher. Over 8 eV ε₁ often grazes zero, so the plasmon can be many eV wide, and another zero could have counted. Its energy hasn't been tested against measurement."], "structure": {"cell": {"a": 4.472, "c": 10.633}, "sites": [["La", "2a", 0, 0, 0], ["Ta", "2c", 0, 0.5, 0.25], ["Nb", "2d", 0, 0.5, 0.75], ["Ir", "4e", 0, 0, 0.3717]], "relaxed_in": "r²SCAN", "starting_structure": "a calculated one from the Alexandria database"}, "values": {"unscreened_plasma_energy_of_free_electrons_eV": 4.49, "least_unscreened_plasma_energy_over_polarisations_eV": 3.47, "polarisation_of_plasmon_and_onset": "across c", "lowest_plasmon_eV": 13.51, "interband_onset_eV": null, "reflectance_percent": {"450 nm": 48, "550 nm": 51, "633 nm": 51, "650 nm": 51}, "permittivity_at_633_nm": {"ε1": 7.7, "ε2": 23}, "interband_ε2": {"0.5 eV": 22, "0.75 eV": 27, "1 eV": 20, "1.25 eV": 20, "1.5 eV": 18, "2 eV": 23, "3 eV": 11, "5 eV": 13}, "colour_CIELAB": {"L*": 77, "a*": -1, "b*": 3, "C*": 3}, "sunlight_absorbed_by_an_opaque_piece_percent": 47, "daylight_through_a_10_nm_film_percent": 21, "width_of_hyperbolic_range_eV": 0.0, "absorption_of_a_small_sphere_in_water_um2_per_um3": {"400 to 700 nm": 14, "700 to 1350 nm": 5.9}, "mean_interband_ε2_from_800_to_2500_nm": 21}, "ground_state": {"method": "r²SCAN", "program": "dft", "energy_above_hull_meV_per_atom": 5, "magnetic_order": "none"}, "notes_on_the_results": {"notes": ["The free electrons' plasma energy is 4.49 eV (4.9 across c and 3.5 along c). The plasmon is given for light polarised across c, where the crystal conducts best. That polarisation's ε₁ first rises through zero at 1.46 eV, but with an ε₂ of 16 that is too damped to count as a plasmon. The lowest zero that is sharp, or has little loss, is the plasmon at 13.51 eV.", "Up to 8 eV, the mean ε₂ of the transitions between bands has local peaks of 23 at 2.0 eV and 15 at 4.0 eV. For light polarised across c, the ε₂ of the transitions between bands is already over 1 at 0.3 eV, the lowest energy that is looked at, so no onset is given. A clear window, in which it stays under 1 just above the plasmon, is looked for only where the plasmon lies under 5 eV.", "At 633 nm, depending on the polarisation, it reflects 48% across c and 57% along c, a contrast of 9 points.", "The absorption of a small sphere of it in water has no strong, clear peak between 0.5 and 5 eV, but rises to 40 μm² per μm³ by 5 eV. The sphere's plasmon needs ε₁ near −3.5 and a small ε₂.", "From 0.58 eV to 1.45 eV, ε₁ is negative for one polarisation and positive for another, and that is the widest of several such stretches. But to count as hyperbolic it has to be larger in size than ε₂ in both, and no such range is 0.05 eV wide. Within that stretch it comes nearest at 0.89 eV, where ε is −15 + 29i across c and 11 + 21i along c."]}, "run_times": {"this_property": ["r²SCAN single point with independent-particle optics (5 atoms, 576 k-points, 100 bands, k·p interpolation between the k-points): 62 s on 4 vCPUs (AMD EPYC)."]}}